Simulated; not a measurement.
{"formula": "Nb3Rh2Pd", "space_group": "P4/mmm", "property": "plasma frequency and Fermi velocity", "method": {"name": "r²SCAN", "program": "The DFT code and BoltzTraP2 26.3.1", "known_error": "In our tests on 28 metals, its plasma frequencies missed the measured ones by 13% in the median and were mostly too high, most of all in the magnets Fe and FeSn, at 1.7 and 2.6 times the measured."}, "notes": ["BoltzTraP2 interpolated the bands from 507 irreducible k-points. The sums over the Fermi surface are at 300 K, without spin–orbit coupling. The plasma frequency is Drude's, unscreened. All electrons are taken to have one mean free path λ, which isn't calculated. Correlations that make electrons heavier are left out."], "structure": {"cell": {"a": 2.827, "c": 11.854}, "sites": [["Nb", "1a", 0, 0, 0], ["Nb", "2g", 0, 0, 0.3262], ["Rh", "2h", 0.5, 0.5, 0.165], ["Pd", "1d", 0.5, 0.5, 0.5]], "relaxed_in": "r²SCAN", "starting_structure": "a calculated one from the Alexandria database"}, "values": {"plasma_frequency_eV": 6.17, "rms_fermi_velocity_1e5_m_per_s": 5.42, "resistivity_times_mean_free_path_1e-16_ohm_m2": 7.55, "lowest_plasma_frequency_eV": 5.06, "highest_plasma_frequency_eV": 6.65, "resistivity_times_mean_free_path_along_best_axis_1e-16_ohm_m2": 6.55, "resistivity_times_mean_free_path_along_worst_axis_1e-16_ohm_m2": 10.8}, "ground_state": {"method": "r²SCAN", "program": "dft", "energy_above_hull_meV_per_atom": 20, "magnetic_order": "none"}, "notes_on_the_results": {"notes": ["The plasma frequency is 6.65 eV in the ab plane and 5.06 along c, with a root mean square of 6.17. On their own k-mesh, these sums have 0.78 states per eV and atom at the Fermi level.", "The resistivity times λ is 6.55 × 10⁻¹⁶ Ω m² in the ab plane and 10.8 along c, with a harmonic mean of 7.55."]}, "run_times": {"this_property": ["r²SCAN single point with band energies, 4 runs (6 atoms, 484 k-points): from 13 s (bands at 90 k-points) to 26 s (bands at 320 k-points) on 4 vCPUs, summing to 79 s.", "r²SCAN single point with band energies (6 atoms, 484 k-points, bands at 507 k-points): 8 s on 16 vCPUs (AMD EPYC).", "BoltzTraP2, band interpolation and Boltzmann transport, 3 runs (6 atoms, 9 bands): from 12 s (220 irreducible k-points) to 18 s (507 irreducible k-points) on 4 vCPUs (Intel Xeon), summing to 45 s.", "Together these used 10 vCPU-minutes."]}}